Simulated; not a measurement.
{"formula": "La2CuAgAs2O2", "space_group": "P-4m2", "property": "Bader charges", "method": {"name": "r²SCAN, with Bader's analysis of the density", "program": "our DFT code", "known_error": "In our tests on over 100 crystals, our DFT code's and VASP's mean charges of an element differed by 0.01 e in the median, and by about 0.3 e at most, in perchlorates, where our DFT code's match a calculation with all the electrons."}, "notes": ["A Bader charge is not an oxidation state: in a salt it's usually smaller, and in an alloy it also counts how the atoms share the space.", "Our own script averages the atoms' charges, and gives any maximum of the density on a bond between two like atoms of a non-metal or metalloid to those atoms.", "Electrons between the atoms, as in an electride, count as an atom's unless the density has a maximum there.", "The remaining notes are on the crystal's structure and ground state.", "r²SCAN binds monovalent Cu in oxides too weakly against divalent Cu and the metal, by about 0.1 eV for each Cu atom in our test against measurement. So it makes Cu₂O unstable against CuO and Cu, though the real one is stable."], "structure": {"cell": {"a": 4.149, "c": 8.79}, "sites": [["La", "2g", 0, 0.5, 0.3646], ["Cu", "1a", 0, 0, 0], ["Ag", "1b", 0.5, 0.5, 0], ["As", "2g", 0, 0.5, 0.8331], ["O", "1c", 0.5, 0.5, 0.5], ["O", "1d", 0, 0, 0.5]], "relaxed_in": "r²SCAN", "starting_structure": "a calculated one from the Open Quantum Materials Database"}, "values": {"mean_charges_e": {"La": 2.01, "Cu": 0.22, "Ag": -0.02, "As": -0.76, "O": -1.35}, "mean_basin_volumes_Å3": {"La": 19.8, "Cu": 14.5, "Ag": 18.9, "As": 25.7, "O": 13.4}}, "ground_state": {"method": "r²SCAN", "program": "our DFT code", "energy_above_hull_meV_per_atom": 62, "magnetic_order": "none"}, "run_times": {"this_property": ["Our DFT code, r²SCAN single point with Bader charges (8 atoms, 576 k-points): 35 s on 4 vCPUs (AMD EPYC)."]}}